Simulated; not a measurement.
{"formula": "Ti3GaC", "space_group": "Cmmm", "property": "electric field gradients and quadrupole couplings", "method": {"name": "r²SCAN", "program": "dft", "known_error": "In our tests on 74 crystals, none a known magnet or with a U, 83 quadrupole couplings lay typically 10% from the measured ones, but small ones can be far off, and in four salts with nearly degenerate d orbitals Fe's Mössbauer splittings were mostly 1.6 to 3 times too large."}, "notes": ["The gradients are for atoms at rest. Vzz is the tensor's principal value of largest size. A coupling is the size of eQVzz/h, for the isotope's tabulated quadrupole moment Q (Stone, IAEA, INDC(NDS)-0833, 2021). A site's number counts its element's sites in the structure's order.", "The gradients are those of the magnetic state, whose order, uneven filling of the orbitals or slight distortion can give a site a gradient or an asymmetry that the structure's symmetry forbids. Where it makes a site's atoms differ, the largest is given. An NQR line leaves out the hyperfine field of that order, which would split it.", "The remaining notes are on the crystal's structure and ground state.", "r²SCAN can give a metal moments that are too large, or that the real one lacks, and can choose the wrong order."], "caution": "Some of these results are doubtful; see the notes after them.", "values": {"sites": {"Ti1": {"Vzz_1e21_V_per_m2": -12.5, "asymmetry": 0.03, "isotope": "49Ti", "quadrupole_coupling_size_MHz": 74.7, "highest_NQR_line_MHz": 16.0}, "Ti2": {"Vzz_1e21_V_per_m2": 4.98, "asymmetry": 0.17, "isotope": "49Ti", "quadrupole_coupling_size_MHz": 29.7, "highest_NQR_line_MHz": 6.35}, "Ti3": {"Vzz_1e21_V_per_m2": -12.3, "asymmetry": 0.24, "isotope": "49Ti", "quadrupole_coupling_size_MHz": 73.3, "highest_NQR_line_MHz": 15.6}, "Ga": {"Vzz_1e21_V_per_m2": 3.84, "asymmetry": 0.16, "Vzz_axis": "along b (towards a neighbouring Ti)", "isotope": "69Ga", "quadrupole_coupling_size_MHz": 15.9, "highest_NQR_line_MHz": 7.98}, "C": {"Vzz_1e21_V_per_m2": -0.39, "asymmetry": 0.86}}}, "structure": {"cell": {"a": 5.76, "b": 12.153, "c": 4.104}, "sites": [["Ti", "4e", 0.25, 0.25, 0], ["Ti", "4g", 0.25, 0, 0], ["Ti", "4j", 0, 0.1265, 0.5], ["Ga", "4j", 0, 0.3671, 0.5], ["C", "4i", 0, 0.1254, 0]], "relaxed_in": "r²SCAN", "starting_structure": "a calculated one from the Alexandria database"}, "ground_state": {"method": "r²SCAN", "program": "dft", "energy_above_hull_meV_per_atom": 83, "magnetic_order": "antiferromagnetic"}, "notes_on_the_results": {"notes": ["By Löwdin's projections, Ga's p orbital along the axis of Vzz holds 0.86 electrons, and the two across it 0.95 each on average. These counts move charge from anions to cations, so they compare only between sites with like neighbours, and to about 0.03 electron. In our tests an imbalance of under 0.2 electron followed the gradient poorly.", "At Ti1, Ti2, Ti3 and C, a coarser mesh of k-points may change the gradient by up to a quarter, or by 0.04 × 10²¹ V/m² where it is small.", "Where the asymmetry is near 1, Vzz's sign and axis say little.", "The remaining notes are on the crystal's structure and ground state.", "The crystal lies 83 meV per atom above another structure of this formula, one from OQMD in space group Cmcm."]}, "run_times": {"this_property": ["r²SCAN single point with electric field gradients, 2 runs (20 atoms, spin-polarised): 47 s (288 k-points) and 1.7 min (640 k-points) on 16 vCPUs (AMD EPYC).", "r²SCAN single point (20 atoms, 288 k-points, spin-polarised): 53 s on 16 vCPUs (AMD EPYC).", "Together these used 54 vCPU-minutes."]}}